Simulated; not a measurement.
{"formula": "PtO2", "space_group": "P4_2/mnm", "property": "orbital make-up of the electronic states", "method": {"name": "r²SCAN, with Löwdin's projections of the states", "program": "our DFT code", "known_error": "In our tests on 61 crystals, our DFT code and VASP agreed within 0.05 eV on a centre and 1 point on a share nine times in ten, but another choice of orbitals often changes a share by 10 to 60% of itself, and typically moves a centre by 0.1 eV, or by 0.3 for an early metal's d and 0.7 for a metal's p."}, "notes": ["Our DFT code projects the states on free atoms' orbitals, made orthogonal by Löwdin's method, and our own script averages over energy, so counts and shares are approximate.", "A shell's centre is the mean energy of the middle 80% of its filled states, over all its element's atoms, and its marks are the means around their 10% and 90% points. Its count includes its share of the bonds, so a formally empty shell has one too.", "What a shell has below the lowest energy that is counted, as in the 2s bands of N, O and F, is left out, so its count can be short.", "Energies are from the Fermi level, and states are counted down to −12 eV. A shell may have gaps between its marks, so its centre is a mean and needn't be a level. Weight in a distant band can pull a mark far out, and the centre too.", "Densities of states are of both spins, and are converged to about 5%, except beside narrow peaks and in dips. Those at the Fermi level are averaged over about 0.1 eV, so beside a steep edge they take in its tail.", "The rest of the states lies in shells that aren't named, such as most elements' outer s, or in no orbital, as between the atoms. Most metals' empty p shells aren't projected on, so their neighbours' counts and shares take in part of that weight.", "These states are calculated without spin–orbit coupling, which would split Pt 5d.", "The remaining notes are on the crystal's structure and ground state.", "A real form can lie above another if it is made at high pressure or temperature. DFT can also misrank two forms, as r²SCAN puts rutile above anatase, and hcp Co above bcc."], "structure": {"cell": {"a": 4.537, "c": 3.175}, "sites": [["Pt", "2a", 0, 0, 0], ["O", "4f", 0.3091, 0.3091, 0]], "relaxed_in": "r²SCAN", "starting_structure": "a calculated one from the Materials Project"}, "values": {"filled_shells": {"Pt 5d": {"electrons_per_atom": 7.6, "centre_eV": -4.71, "lower_mark_eV": -8.3, "upper_mark_eV": -1.3}, "O 2p": {"electrons_per_atom": 4.9, "centre_eV": -4.94, "lower_mark_eV": -8.4, "upper_mark_eV": -1.2}}, "states_at_the_fermi_level_per_eV_per_atom": 0.27, "mean_states_per_eV_per_atom_in_ranges_from_the_fermi_level": {"−1.5 to 0 eV": 0.45, "−0.3 to 0 eV": 0.37, "0 to 0.3 eV": 0.22, "0 to 1.5 eV": 0.25}, "shares_at_the_fermi_level_percent": {"Pt 5d": 56, "O 2p": 32, "the rest": 12}, "states_at_the_fermi_level_per_eV_per_atom_of_its_element": {"Pt 5d": 0.46, "O 2p": 0.13}}, "ground_state": {"method": "r²SCAN", "program": "our DFT code", "energy_above_hull_meV_per_atom": 38, "magnetic_order": "none"}, "notes_on_the_results": {"notes": ["Within 1.5 eV of the Fermi level the density of states, per eV and atom and averaged over about 0.1 eV, is highest (0.66) at −0.45 eV. It stays above half of that from −1.13 to −0.12 eV. Within 1.5 eV of the Fermi level it is lowest (0.19) at +0.40 eV.", "The remaining notes are on the crystal's structure and ground state.", "The crystal lies 38 meV per atom above another structure of this formula, a measured one (COD 1530633) in space group Pnnm.", "Spin–orbit coupling takes the ground state's density of states at the Fermi level from 0.27 to 0.20 per eV per atom."]}, "run_times": {"this_property": ["Our DFT code, r²SCAN single point with density of states (6 atoms, 704 k-points, 4,725-point k-mesh for the density of states): 17 s on 4 vCPUs (AMD EPYC)."]}}